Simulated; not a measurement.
{"formula": "U2NpZrN4", "space_group": "P2/m", "property": "orbital make-up of the electronic states", "method": {"name": "r²SCAN, with Löwdin's projections of the states", "program": "our DFT code", "known_error": "In our tests on 61 crystals, our DFT code and VASP agreed within 0.05 eV on a centre and 1 point on a share nine times in ten, but another choice of orbitals often changes a share by 10 to 60% of itself, and typically moves a centre by 0.1 eV, or by 0.3 for an early metal's d and 0.7 for a metal's p."}, "notes": ["Our DFT code projects the states on free atoms' orbitals, made orthogonal by Löwdin's method, and our own script averages over energy, so counts and shares are approximate.", "A shell's centre is the mean energy of the middle 80% of its filled states, over all its element's atoms, and its marks are the means around their 10% and 90% points. Its count includes its share of the bonds, so a formally empty shell has one too.", "What a shell has below the lowest energy that is counted, as in the 2s bands of N, O and F, is left out, so its count can be short.", "Energies are from the Fermi level, and states are counted down to −12 eV. A shell may have gaps between its marks, so its centre is a mean and needn't be a level. Weight in a distant band can pull a mark far out, and the centre too.", "In reality the 5f states of U and Np are much changed by spin–orbit coupling and by correlation, which are left out, so their figures are only a rough guide.", "Densities of states are of both spins, and are converged to about 5%, except beside narrow peaks and in dips. Those at the Fermi level are averaged over about 0.1 eV, so beside a steep edge they take in its tail.", "The rest of the states lies in shells that aren't named, such as most elements' outer s, or in no orbital, as between the atoms. Most metals' empty p shells aren't projected on, so their neighbours' counts and shares take in part of that weight.", "The d shells of U and Np are wide enough to take in part of the neighbours' states, so their weight in the filled states and at the Fermi level can be too high.", "The remaining notes are on the crystal's structure and ground state.", "A partly filled 5f shell has several states in r²SCAN, and a calculation can end in one that is up to 0.1 eV per atom above the lowest, with another gap and another ranking of the magnetic orders. In our tests, r²SCAN's volumes for metals with moments on uranium, plutonium or americium ran from 6% too small to 15% too large. In our tests against measurement, r²SCAN bound U₂N₃ too strongly, by 0.12 to 0.15 eV per atom, though it had UN's formation energy right.", "The ground state's moments on uranium and neptunium are the spins alone, without the orbital moments that spin–orbit coupling brings. The real moments on uranium and neptunium, and their order, may be quite different, and in many such metals they vanish.", "DFT can miss strong correlation in the 5f bands of uranium and neptunium, so the real states at the Fermi level may be quite different.", "r²SCAN can give a metal moments that are too large, or that the real one lacks, and can choose the wrong order."], "caution": "The crystal's structure or ground state is in some doubt; see the notes after the results.", "structure": {"cell": {"a": 5.945, "b": 3.391, "c": 5.914, "beta": 109.07}, "sites": [["U", "1a", 0, 0, 0], ["U", "1f", 0, 0.5, 0.5], ["Np", "1e", 0.5, 0.5, 0], ["Zr", "1g", 0.5, 0, 0.5], ["N", "2m", 0.2538, 0, 0.7317], ["N", "2n", 0.2618, 0.5, 0.2688]], "relaxed_in": "r²SCAN", "starting_structure": "a calculated one from the Alexandria database"}, "values": {"filled_shells": {"U 6d": {"electrons_per_atom": 2.0, "centre_eV": -3.32, "lower_mark_eV": -5.6, "upper_mark_eV": -0.6}, "U 5f": {"electrons_per_atom": 2.8, "centre_eV": -1.0, "lower_mark_eV": -4.0, "upper_mark_eV": -0.2}, "Np 6d": {"electrons_per_atom": 1.9, "centre_eV": -3.25, "lower_mark_eV": -5.5, "upper_mark_eV": -0.5}, "Np 5f": {"electrons_per_atom": 3.9, "centre_eV": -1.02, "lower_mark_eV": -3.2, "upper_mark_eV": -0.3}, "Zr 4d": {"electrons_per_atom": 2.3, "centre_eV": -3.23, "lower_mark_eV": -5.4, "upper_mark_eV": -0.5}, "N 2p": {"electrons_per_atom": 3.8, "centre_eV": -4.1, "lower_mark_eV": -5.5, "upper_mark_eV": -2.8}}, "states_at_the_fermi_level_per_eV_per_atom": 0.57, "mean_states_per_eV_per_atom_in_ranges_from_the_fermi_level": {"−1.5 to 0 eV": 0.83, "−0.3 to 0 eV": 0.89, "0 to 0.3 eV": 0.5, "0 to 1.5 eV": 1.18}, "shares_at_the_fermi_level_percent": {"U 5f": 47, "Np 5f": 25, "U 6d": 9, "Zr 4d": 9, "Np 6d": 5, "N 2p": 3, "the rest": 2}, "states_at_the_fermi_level_per_eV_per_atom_of_its_element": {"U 6d": 0.2, "U 5f": 1.06, "Np 6d": 0.25, "Np 5f": 1.15, "Zr 4d": 0.39, "N 2p": 0.034}}, "ground_state": {"method": "r²SCAN", "program": "our DFT code", "energy_above_hull_meV_per_atom": 8, "magnetic_order": "antiferromagnetic"}, "notes_on_the_results": {"notes": ["Within 1.5 eV of the Fermi level the density of states, per eV and atom and averaged over about 0.1 eV, is highest (2.15) at the upper end of that range. Within 1.5 eV of the Fermi level it is lowest (0.29) at the lower end of that range.", "The remaining notes are on the crystal's structure and ground state.", "In its magnetic order, a distortion shifts atoms by up to 0.02 Å, which is averaged out in the structure that is given.", "Spin–orbit coupling takes the ground state's density of states at the Fermi level from 0.57 to 0.69 per eV per atom."]}, "run_times": {"this_property": ["Our DFT code, r²SCAN single point with density of states (16 atoms, 264 k-points, 1,254-point k-mesh for the density of states, spin-polarised): 7.7 min on 16 vCPUs (Intel Xeon)."]}}